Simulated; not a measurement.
{"formula": "CuAl", "space_group": "C2/m", "property": "electric field gradients and quadrupole couplings", "method": {"name": "r²SCAN", "program": "dft", "known_error": "In our tests on 74 crystals, 83 quadrupole couplings of various elements lay typically 10% from the measured ones, and within 25% four times in five, though small ones can be far off."}, "notes": ["The gradients are for atoms at rest. Vzz is the tensor's principal value of largest size. A coupling is the size of eQVzz/h, for the isotope's tabulated quadrupole moment Q (Stone, IAEA, INDC(NDS)-0833, 2021).", "The remaining notes are on the crystal's structure and ground state.", "A crystal with this formula and space group has been made, but this one began from another, predicted structure, and needn't have the same arrangement of atoms."], "caution": "Some of these results are doubtful; see the notes after them.", "values": {"sites": {"Cu": {"Vzz_1e21_V_per_m2": -0.38, "asymmetry": 0.77, "Vzz_axis": "along b (towards a neighbouring Cu)", "isotope": "63Cu", "quadrupole_coupling_size_MHz": 2.0, "highest_NQR_line_MHz": 1.09}, "Al": {"Vzz_1e21_V_per_m2": -0.49, "asymmetry": 0.01, "isotope": "27Al", "quadrupole_coupling_size_MHz": 1.74, "highest_NQR_line_MHz": 0.521}}}, "structure": {"cell": {"a": 9.453, "b": 2.748, "c": 4.421, "beta": 114.21}, "sites": [["Cu", "4i", 0.1305, 0, 0.3019], ["Al", "4i", 0.382, 0, 0.1982]], "relaxed_in": "r²SCAN", "starting_structure": "a calculated one from the Alexandria database"}, "ground_state": {"method": "r²SCAN", "program": "dft", "energy_above_hull_meV_per_atom": 66, "magnetic_order": "none"}, "notes_on_the_results": {"notes": ["At Cu, a coarser mesh of k-points changes the gradient by 8%.", "By Löwdin's projections, Cu's d orbitals hold 9.72 electrons, and dxy + dx²−y² − (dxz + dyz)/2 − dz² is −0.02, with z along the axis of Vzz. These counts move charge from anions to cations, so they compare only between sites with like neighbours, and to about 0.03 electron. A positive imbalance makes Vzz more positive, but uneven p orbitals, which aren't counted, often outweigh it.", "At Al, a coarser mesh of k-points may change the gradient by up to a quarter, or by 0.04 × 10²¹ V/m² where it is small.", "The remaining notes are on the crystal's structure and ground state.", "The crystal lies 66 meV per atom above another structure of this formula, a measured one (COD 9017528) in space group C2/m too but with its atoms arranged differently."]}, "run_times": {"this_property": ["r²SCAN single point with electric field gradients, 2 runs (4 atoms): 14 s (8,000 k-points) and 31 s (20,000 k-points) on 16 vCPUs (AMD EPYC).", "r²SCAN single point (4 atoms, 4,096 k-points): 12 s on 16 vCPUs (AMD EPYC).", "Together these used 15 vCPU-minutes."]}}